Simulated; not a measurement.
{"material": "amorphous SiO₂/largely crystalline HfO₂ with an oxide layer of Ac, at 3.6×10¹⁴ cations/cm²", "family": "thinner and thicker dipole layers between amorphous silica and largely crystalline hafnia", "design": {"dopant": "Ac", "codopant": null, "share": 50, "cations": 4}, "added_cations_1e14_per_cm2": {"Ac": 3.63}, "method": "Learned potentials made this structure. NEP89 quenched the two films, and PET-MAD relaxed them, and then, with every mass set to 25 u, melted the middle of the stack at 5000 K, held it at 3200 K for 4.5 ps, cooled it to 1400 K in 9 ps and then to 100 K, and relaxed it. r²SCAN at 500 eV (PAW, Γ point, dipole correction) then relaxed it for up to 12 steps, towards 0.12 eV/Å. Atoms tagged 0 stayed where the potentials put them, and those tagged 2 moved as one body. The undoped stacks' and crystalline oxides' values were calculated beforehand in the DFT code, with the same PAW files. A threshold shift is the vacuum step of a blank, which is the same stack with a layer of HfO₂, less this stack's. The blank's layer has as many cations as this one. What HSE06 adds to the blank is taken from a blank with eight. No cell was tested for whether bonds still join the silica to the hafnia.", "check_against_measurements": "At this dose the method failed its check. With La, Al and Y, mean shifts from the blank were 0.165 V off, where predicting no shift gives 0.166, though the three came out in the measured order. From the stack with no layer, which wasn't the check's zero, they were 0.05 V off. The measured values were interpolated or scaled from other doses, and the other elements and quantities are unchecked at this one. No measured shift was compared for Ac.", "limits": "There is no silicon channel, gate metal or fixed charge, and the layer was put at the interface by hand. The potentials have no explicit long-range electrostatics. PET-MAD's energies favour large dipoles more than r²SCAN's do, so it probably exaggerates differences between layers. The slab's free faces can set its gap. The melt's height is fixed by an assumed volume for each oxide, which the added thickness mostly repeats.", "note": "This is one small glass. Its step scatters from glass to glass by 0.6 to 1.2 V, depending on the layer, so only the mean of many is a prediction. A state's shares are as the DFT code divides it among the atoms, and another division would give other shares.", "zero_of_the_shifts": "The blank only adds HfO₂ to HfO₂, which should shift nothing, yet its vacuum step lies 0.21 ± 0.05 V from that of the stack with no layer, for an unknown cause. So the zero of these shifts is unsure by about that much, and those from the blank were mostly more negative than the measured ones.", "threshold_shift_of_all_cells_V": {"mean": -0.321, "standard_error": 0.074, "cells": 128, "mean_from_the_stack_with_no_layer": -0.108}, "r2SCAN": {"vacuum_step_hafnia_less_silica_eV": -2.287, "slab_gap_eV": 3.8, "highest_filled_state_shares": {"O": 0.95, "Si": 0.03, "Hf": 0.0, "Ac": 0.02}, "lowest_empty_state_shares": {"O": 0.4, "Si": 0.0, "Hf": 0.6, "Ac": 0.0}, "threshold_shift_V": 0.689, "largest_force_left_eV_per_angstrom": 0.142, "dopants": {"Ac": {"effective_coordination_number": 5.61, "oxygen_bond_angstrom": 2.545, "share_of_its_oxygens_on_Si": 0.5, "share_of_its_oxygens_on_Hf": 0.65}}, "Si_O_Si_bridges": 39, "oxygens_on_one_Si": 19, "O_O_bonds": 0}, "structure_from_the_learned_potentials": {"cell_angstrom": [10.5, 10.5, 28.0], "elements": "O O Si O O Si O Si Si O O O Si O O O O O O O O O O Si O O O O O Si Si O Si Si O O O O Si O O O O Si Si O Si Si Si O O Si Si O Si O O O Si O O O Si O Si O O Si O O O Si O O Hf O O O Hf O Hf O O O O O O Hf O O Hf O O O O O Hf O Hf O Hf O Hf O Hf Hf O Hf Hf Hf O Hf O O Hf O O Hf O Hf O Hf O O O O O O O O Hf Hf O Hf O O O O Hf O Hf O O O O O Ac O O Ac O Ac O Ac", "tags": "1011100100000111101111000110011001011110001000101000001011010010000110101212212112111221121111211222112222122221212121221122122111121112222112121111111111", "positions_angstrom": [[10.175, 6.005, 13.937], [4.267, 9.809, 8.866], [2.365, 1.757, 11.525], [0.834, 5.179, 16.743], [2.192, 0.446, 12.59], [1.011, 0.326, 6.818], [6.202, 9.382, 6.945], [1.899, 6.057, 15.837], [4.406, 6.244, 7.287], [1.91, 1.123, 5.717], [3.037, 5.492, 7.678], [6.726, 3.792, 5.258], [10.164, 8.204, 6.706], [0.999, 6.242, 10.097], [8.592, 8.479, 13.673], [3.42, 2.731, 12.321], [8.998, 9.83, 10.718], [7.624, 4.59, 7.676], [2.227, 9.265, 10.562], [0.984, 8.696, 12.92], [0.863, 2.218, 11.343], [3.025, 1.18, 10.163], [8.337, 10.475, 7.936], [10.288, 6.881, 9.247], [7.386, 8.302, 8.984], [1.347, 4.738, 12.079], [1.375, 7.554, 15.827], [5.408, 3.419, 7.539], [9.9, 5.67, 8.241], [4.504, 9.017, 14.183], [2.271, 9.321, 12.19], [10.489, 1.35, 7.524], [3.357, 1.663, 6.244], [0.789, 4.653, 10.506], [8.288, 2.269, 6.604], [8.163, 2.655, 11.866], [1.776, 3.919, 9.423], [8.726, 5.714, 17.785], [8.188, 8.486, 10.399], [9.252, 4.658, 5.754], [2.946, 2.609, 7.525], [0.332, 9.541, 6.093], [3.662, 8.767, 12.792], [2.288, 4.052, 7.853], [7.985, 3.82, 6.286], [8.599, 2.178, 9.24], [8.333, 3.315, 10.405], [4.647, 9.438, 7.325], [2.811, 10.263, 9.395], [0.233, 6.815, 6.071], [1.908, 10.267, 8.043], [6.268, 4.406, 8.529], [8.918, 1.454, 7.842], [4.84, 5.424, 5.921], [9.306, 7.44, 17.723], [10.433, 8.205, 8.32], [6.04, 8.488, 13.927], [6.854, 3.988, 9.991], [7.622, 9.087, 7.599], [9.176, 7.196, 10.384], [4.16, 0.255, 6.472], [5.475, 5.844, 8.496], [7.245, 9.098, 12.998], [4.175, 7.852, 7.077], [10.364, 5.351, 6.709], [8.543, 8.26, 6.546], [1.026, 4.237, 6.852], [0.686, 4.796, 13.589], [0.169, 10.162, 15.26], [4.233, 2.712, 5.328], [7.245, 0.193, 13.023], [5.255, 3.833, 5.943], [9.093, 7.438, 16.08], [6.623, 0.503, 22.682], [6.746, 2.121, 18.58], [6.626, 4.003, 22.692], [1.372, 0.501, 22.683], [7.932, 7.786, 18.573], [2.667, 9.244, 22.314], [7.947, 0.38, 18.192], [6.775, 5.886, 18.568], [9.393, 2.251, 20.923], [5.505, 0.515, 19.151], [0.247, 2.195, 16.948], [2.181, 5.476, 14.323], [9.065, 7.503, 22.735], [6.671, 5.75, 20.73], [4.334, 3.868, 17.242], [5.679, 4.03, 19.0], [6.668, 9.253, 20.725], [1.722, 5.669, 18.672], [8.337, 1.137, 15.523], [5.595, 4.754, 13.537], [5.422, 7.44, 19.002], [6.672, 2.26, 20.728], [2.947, 4.112, 18.815], [9.498, 3.997, 16.831], [1.42, 5.747, 20.73], [2.67, 2.247, 22.316], [6.624, 7.504, 22.684], [6.632, 9.393, 18.602], [5.757, 2.467, 16.881], [7.919, 9.25, 22.309], [4.14, 9.246, 20.923], [0.006, 0.501, 21.209], [7.92, 2.249, 22.313], [3.871, 3.364, 15.163], [7.92, 5.75, 22.316], [2.669, 5.745, 22.318], [0.005, 7.5, 21.21], [3.813, 7.497, 22.741], [3.75, 4.297, 13.477], [3.818, 3.996, 22.742], [0.619, 3.353, 14.268], [5.254, 7.498, 21.213], [0.091, 7.2, 18.886], [4.142, 5.748, 20.93], [9.555, 0.508, 16.847], [1.372, 7.497, 22.686], [0.009, 4.001, 21.213], [5.856, 5.541, 16.844], [1.3, 9.105, 18.579], [9.064, 0.498, 22.734], [9.391, 9.251, 20.917], [5.659, 9.082, 16.971], [3.812, 0.492, 22.736], [1.422, 2.257, 20.729], [9.994, 9.088, 17.628], [0.338, 4.047, 19.044], [0.638, 0.55, 18.992], [4.008, 8.039, 17.226], [5.259, 4.0, 21.217], [3.967, 7.92, 15.24], [1.513, 2.421, 18.626], [2.628, 7.503, 18.77], [4.145, 2.25, 20.929], [1.418, 9.248, 20.727], [9.068, 3.998, 22.736], [5.254, 0.498, 21.21], [8.375, 3.084, 18.125], [10.39, 8.208, 14.562], [1.375, 4.0, 22.691], [2.724, 9.63, 17.305], [9.392, 5.75, 20.926], [7.058, 8.334, 11.577], [3.198, 5.857, 16.832], [2.342, 1.163, 15.27], [8.216, 4.077, 15.363], [3.012, 2.177, 17.338], [7.28, 6.131, 14.754], [9.694, 4.256, 10.48], [6.538, 2.047, 14.494], [4.43, 0.086, 14.596], [9.642, 0.852, 12.305]]}, "structure_after_r2SCAN": {"cell_angstrom": [10.5, 10.5, 28.0], "elements": "O O Si O O Si O Si Si O O O Si O O O O O O O O O O Si O O O O O Si Si O Si Si O O O O Si O O O O Si Si O Si Si Si O O Si Si O Si O O O Si O O O Si O Si O O Si O O O Si O O Hf O O O Hf O Hf O O O O O O Hf O O Hf O O O O O Hf O Hf O Hf O Hf O Hf Hf O Hf Hf Hf O Hf O O Hf O O Hf O Hf O Hf O O O O O O O O Hf Hf O Hf O O O O Hf O Hf O O O O O Ac O O Ac O Ac O Ac", "tags": "1011100100000111101111000110011001011110001000101000001011010010000110101212212112111221121111211222112222122221212121221122122111121112222112121111111111", "positions_angstrom": [[9.874, 6.058, 13.525], [4.267, 9.809, 8.866], [2.173, 1.512, 11.541], [0.549, 4.993, 16.484], [1.995, 0.148, 12.515], [1.011, 0.326, 6.818], [6.202, 9.382, 6.945], [1.638, 5.899, 15.663], [4.406, 6.244, 7.287], [1.91, 1.123, 5.717], [3.037, 5.492, 7.678], [6.726, 3.792, 5.258], [10.164, 8.204, 6.706], [0.983, 6.202, 10.104], [8.432, 8.674, 13.607], [3.22, 2.434, 12.399], [8.923, 9.768, 10.799], [7.624, 4.59, 7.676], [2.139, 9.077, 10.414], [0.839, 8.385, 12.755], [0.697, 2.026, 11.374], [2.925, 1.054, 10.191], [8.337, 10.475, 7.936], [10.288, 6.881, 9.247], [7.386, 8.302, 8.984], [1.244, 4.543, 12.018], [1.141, 7.405, 15.715], [5.408, 3.419, 7.539], [9.9, 5.67, 8.241], [4.322, 8.698, 13.975], [2.105, 9.05, 12.039], [10.489, 1.35, 7.524], [3.357, 1.663, 6.244], [0.712, 4.606, 10.432], [8.288, 2.269, 6.604], [8.04, 2.639, 11.882], [1.736, 3.873, 9.402], [8.482, 5.364, 17.448], [8.167, 8.427, 10.402], [9.252, 4.658, 5.754], [2.946, 2.609, 7.525], [0.332, 9.541, 6.093], [3.513, 8.463, 12.567], [2.288, 4.052, 7.853], [7.985, 3.82, 6.286], [8.599, 2.178, 9.24], [8.28, 3.262, 10.419], [4.647, 9.438, 7.325], [2.782, 10.167, 9.38], [0.233, 6.815, 6.071], [1.908, 10.267, 8.043], [6.268, 4.406, 8.529], [8.918, 1.454, 7.842], [4.84, 5.424, 5.921], [9.082, 7.149, 17.402], [10.433, 8.205, 8.32], [5.885, 8.296, 13.733], [6.822, 3.966, 9.986], [7.622, 9.087, 7.599], [9.17, 7.153, 10.372], [4.16, 0.255, 6.472], [5.475, 5.844, 8.496], [7.045, 9.052, 12.846], [4.175, 7.852, 7.077], [10.364, 5.351, 6.709], [8.543, 8.26, 6.546], [1.026, 4.237, 6.852], [0.346, 4.8, 13.397], [0.057, 10.032, 15.017], [4.233, 2.712, 5.328], [6.876, 0.121, 12.766], [5.255, 3.833, 5.943], [8.875, 7.109, 15.77], [6.442, 0.217, 22.359], [6.598, 1.827, 18.182], [6.445, 3.716, 22.368], [1.19, 0.214, 22.359], [7.711, 7.481, 18.255], [2.486, 8.957, 21.99], [7.666, 0.042, 17.67], [6.584, 5.609, 18.236], [9.212, 1.964, 20.6], [5.35, 0.25, 18.826], [0.244, 1.972, 16.58], [1.834, 5.344, 14.155], [8.883, 7.216, 22.411], [6.49, 5.463, 20.407], [4.146, 3.614, 16.975], [5.573, 3.73, 18.688], [6.486, 8.966, 20.402], [1.486, 5.389, 18.381], [8.409, 1.206, 15.018], [5.243, 4.587, 13.285], [5.202, 7.17, 18.719], [6.491, 1.973, 20.405], [2.758, 3.879, 18.53], [9.313, 3.69, 16.213], [1.238, 5.46, 20.407], [2.488, 1.96, 21.993], [6.442, 7.218, 22.36], [6.42, 9.104, 18.26], [5.598, 2.248, 16.533], [7.738, 8.963, 21.985], [3.958, 8.959, 20.6], [-0.176, 0.214, 20.885], [7.739, 1.962, 21.989], [3.519, 3.27, 15.012], [7.739, 5.463, 21.992], [2.487, 5.458, 21.994], [-0.176, 7.213, 20.886], [3.632, 7.21, 22.417], [3.398, 4.166, 13.293], [3.636, 3.709, 22.419], [-0.071, 3.496, 14.214], [5.073, 7.211, 20.889], [-0.154, 6.931, 18.568], [3.961, 5.461, 20.606], [9.348, 0.425, 16.508], [1.19, 7.21, 22.362], [-0.173, 3.714, 20.89], [5.558, 5.347, 16.581], [1.051, 8.827, 18.203], [8.883, 0.211, 22.41], [9.21, 8.964, 20.594], [5.44, 8.729, 16.66], [3.631, 0.205, 22.412], [1.241, 1.97, 20.406], [9.739, 8.838, 17.267], [0.158, 3.764, 18.782], [0.414, 0.279, 18.664], [3.796, 7.698, 16.987], [5.078, 3.713, 20.893], [3.793, 7.536, 14.973], [1.344, 2.159, 18.318], [2.378, 7.247, 18.52], [3.963, 1.963, 20.606], [1.237, 8.961, 20.403], [8.886, 3.712, 22.413], [5.072, 0.211, 20.887], [8.345, 2.5, 17.522], [10.18, 8.075, 14.377], [1.194, 3.713, 22.367], [2.56, 9.356, 17.034], [9.211, 5.463, 20.603], [6.998, 8.139, 11.514], [2.936, 5.635, 16.616], [2.317, 0.813, 15.152], [7.811, 3.963, 15.004], [2.958, 1.856, 17.219], [6.98, 6.05, 14.396], [9.624, 4.233, 10.481], [6.355, 2.115, 14.031], [4.243, -0.265, 14.412], [9.488, 0.743, 12.536]]}, "run_times": ["melt and quench of 2 cells with the learned potential PET-MAD, 64 runs (154 atoms): 1,925 to 4,629 s each on 4 vCPUs (AMD EPYC, Intel Xeon).", "r²SCAN relaxation, 128 runs (154 atoms): 229 to 1,231 s each on 16 vCPUs (AMD EPYC, Intel Xeon).", "HSE06 single point, 4 runs (154 atoms): 626 to 1,275 s each on 16 vCPUs (AMD EPYC)."]}